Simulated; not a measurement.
{"formula": "Ta2NiS5", "space_group": "Cmcm", "property": "the gap and the moments in HISS, a hybrid with two range separations", "method": {"name": "a middle-range hybrid, starting from the crystal as relaxed in r²SCAN+rVV10", "program": "dft", "run_in": "HISS", "in_general": "HISS has exact exchange only at middle range (Lucero et al., 2012). Spin–orbit coupling and zero-point motion are left out. Allowing for those, in our tests it usually beat HSE06 in main-group semiconductors above 1.5 eV (tetrahedral ones mostly within 0.3), copper and silver halides, and wide-gap ionic crystals, though there it stays too narrow. Narrower gaps were too wide, and transition-metal oxides' by up to 3 eV. The DFT code gives the levels and the moments, and our own scripts find the band edges among them.", "caveats": ["The authors of HISS fitted its three parameters partly to the band gaps of a small set of solids, and this crystal may have been among them."]}, "notes": ["The DFT code calculated the crystal as relaxed in r²SCAN+rVV10, with no atom moved, in HISS, which has exact exchange only at middle range, on PBE: at most 36%, where two electrons are 0.8 Å apart, and none where they meet or are far apart."], "structure": {"cell": {"a": 3.415, "b": 12.221, "c": 15.107}, "sites": [["Ni", "4c", 0, 0.2003, 0.25], ["Ta", "8f", 0, 0.2777, 0.6092], ["S", "4c", 0, 0.8196, 0.25], ["S", "8f", 0, 0.0862, 0.1368], ["S", "8f", 0, 0.3512, 0.0493]], "relaxed_in": "r²SCAN+rVV10", "starting_structure": "a calculated one from the Materials Project"}, "values": {"band_gap_by_HISS_in_eV": 0.65, "excess_of_the_least_direct_gap_over_the_band_gap_by_HISS_in_eV": 0}, "notes_on_the_results": {"notes": ["Band gap (HISS): 0.65 eV, direct, at Γ.", "Band gap (r²SCAN+rVV10): none, or under 0.05 eV, as the valence and conduction bands touch or nearly do. The density of states at the Fermi level, averaged over about 0.1 eV, is 0.10 per eV per atom."]}, "run_times": {"this_calculation": ["HISS single point with band energies, 2 runs (16 atoms, 54 k-points): 2.6 min (bands at 4 k-points) and 3.5 min (bands at 7 k-points) on 16 vCPUs (AMD EPYC).", "HISS single point (16 atoms, 54 k-points): 2.3 min on 16 vCPUs (Intel Xeon).", "Together these used 2.3 vCPU-hours."]}}